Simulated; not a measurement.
{"step": "Al(CH3)3Br* + MoO2Br* → Al(CH3)2Br* + MoO2(CH3)Br*", "face": "Mo(110)", "about": "Part of a network of reactions for the thermal atomic layer deposition of Mo on itself. The slab was cut from the crystal at rev-vdW-DF2's lattice (a = 3.149 Å), and is 6.7 Å thick, with its lowest 50% of atoms held. In rev-vdW-DF2's tests of this slab with Cl, CO and an adatom, a finer k-mesh than the energies' moved an energy of adsorption by up to 0.03 eV (1.5%), a wider cell (where the site was the same) by 0.02 eV (0.8%), and more held layers by 0.02 eV (0.9%), where the percentages are of those energies' mean size. ", "method": "Plane-wave PAW DFT in our DFT code. rev-vdW-DF2 made the structures and vibrations, from starts that learned potentials proposed, and r²SCAN+rVV10, optB88-vdW and RPBE are single points on those structures. optB88-vdW is close kin to rev-vdW-DF2, so their agreement shows little, and RPBE has no dispersion, so it binds large fragments too weakly. A star marks what is adsorbed. Each fragment is alone in its cell on a clean face, where a film that grows is crowded and rough. Energies are electronic, with no zero-point energy unless they say so. The slab is Mo64, with its lowest 32 atoms held, in a cell of 1.12 nm² by 25 Å, with a dipole correction. Its k-mesh is 2×2 shifted for structures and 3×3 for energies, which are extrapolated from a Gaussian smearing of 0.2 eV. Each energy had a search for lower electronic states. rev-vdW-DF2's also tested for a magnet, and the other methods have spin only where it found one. Wavenumbers are with the slab held still, so by the reduced mass the stretch of a bond to one of its atoms is too low, by up to about half where that atom is much the lighter. Reactants and products are each at their lowest found, and apart, from runs that aren't among those timed here. Atoms count as bonded within 1.22 times the sum of their covalent radii plus 0.1 Å, and hollows of different stacking aren't told apart.", "search": "The learned potential PET-MAD began 36 scans and 80 guesses with the bonds half made, and refined the lowest. Another learned potential climbed from 32 copies of the lowest tops. DFT tried 4 of the lowest paths, and a lower one may exist. Moves between sites and conformers are taken to be faster than the step. One calculator jumped between all these structures, which is the likely cause of any warning on its trajectory's energy.", "known_errors": ["Against 15 barriers of small molecules on Ru, Rh, Ir and NiAl, derived from measurements (three are those of functionals that match molecular beams, one of them RPBE), the mean absolute error was 0.41 eV (46% of the mean size) in rev-vdW-DF2, 0.50 (55%) in r²SCAN+rVV10, 0.35 (39%) in optB88-vdW and 0.16 (18%) in RPBE. On average rev-vdW-DF2 put the 7 from the gas 0.56 eV (77%) too low, the 5 splittings on the surface 0.29 eV (31%) too low and the 3 recombinations 0.28 eV (22%) too high. In rev-vdW-DF2, 29 differences between them of over 0.2 eV (0.87 on average) were 58% off, and 86% had the right sign. So rev-vdW-DF2 missed our pass mark (0.2 eV and 25%, with differences under 50% off and 85% right in sign). RPBE met it. Trends between faces are barely tested. No measured case had a halogen, a precursor or a large ligand, or was on Mo or a silicide.", "In all 26 whole reactions that were checked against tabulated enthalpies (of metal halides, carbonyls and RuO₄), all four methods put the way from the gaseous precursor to the film too far uphill, by a mean 1.6 to 1.9 eV a molecule (47% to 57% of the mean size). Their spread doesn't show this error, and how it's shared among the steps is unknown.", "A random 162 steps were searched again on PET-MAD alone, about three times as hard and from another seed. In rev-vdW-DF2 its top was over 0.1 eV lower (about 14% of a typical barrier) in 24, and that much higher in 11. Only 10 of the lower ones were converged saddles that lead to the products, and those were at most 0.5 eV lower.", "As a test of the program alone, VASP made r²SCAN+rVV10 single points on the same structures for 1099 steps of smaller fragments without spin. Its barriers differed from our DFT code's by a mean 0.004 eV (0.6% of their mean size), and by at most 0.03."], "outcome": "On the lowest proposed path DFT couldn't converge this step's saddle, so the barrier is only an estimate, which may be too high or too low. The top is no stationary point: DFT relaxed it with its reacting coordinates held where PET-MAD's path was highest, and with springs on any other bond within the adsorbate that was about to part. Its distances from the slab were held too, as a first relaxation slid away from that point or was otherwise unsound. ", "in_rev-vdW-DF2": {"apart": {"Al(CH3)3Br*": "Br to 3 Mo; C to 1 Mo", "MoO2Br*": "Mo to 4 Mo; Br to 1 Mo; O to 3 Mo (×2)", "MoO2(CH3)Br*": "Mo to 4 Mo; Br to 3 Mo; C to 1 Mo; H to 1 Mo; O to 3 Mo (×2)"}, "at_the_top": {"bonds_to_the_slab_Å": {"Br2–Mo(s)": [2.68, 2.71, 2.77], "C11–Mo(s)": [2.6], "H14–Mo(s)": [2.17], "Mo15–Mo(s)": [2.51, 2.93, 3.03, 3.22], "Br16–Mo(s)": [2.73, 2.82], "O18–Mo(s)": [1.94]}, "own_bonds_Å": {"Al1–Br2": 2.87, "Al1–C3": 1.96, "Al1–C7": 1.98, "Al1–C11": 1.98, "Mo15–Br16": 2.62, "Mo15–O17": 1.71, "Mo15–O18": 1.89}, "bader_charge_e": -1.55, "bader_charges_e": {"Al1": 2.25, "Br2": -0.58, "C3": -0.72, "C7": -0.72, "C11": -0.75, "Mo15": 1.38, "Br16": -0.51, "O17": -0.82, "O18": -1.0}, "work_function_eV": {"clean": 4.84, "with_it": 4.68}, "d_band_centre_of_the_bonded_atoms_when_clean_eV": -0.21, "largest_move_of_a_slab_atom_Å": 0.29, "wavenumbers_cm-1": "10 33 55 57 67 79 88 91 94 103 118 124 129 131 141 152 165 173 178 204 213 225 229 342 448 509 531 561 598 610 623 645 669 709 764 916 1059 1164 1185 1338 1354 1377 1397 1402 1403 2597 2737 2789 2915 2923 2966 2988 2989 3007"}}, "notes": ["Al(CH3)2Br* has no energy, as it relaxed to Al(CH3)2* + Br*.", "Past the top further bonds part, to give Al(CH3)Br* + MoO(CH3)* + CH3* + Br* + O*, so the path doesn't end at the equation's products, and any backward rate follows only from detailed balance."], "run_times": ["a search for a fragment's poses with the learned potential PET-MAD (78 atoms): 495 s on 16 vCPUs (AMD EPYC).", "a search for a step's saddles with the learned potential PET-MAD (82 atoms): 3,193 s on 16 vCPUs (Intel Xeon).", "rev-vdW-DF2 search for a saddle and its ends in our DFT code, with the learned potential PET-MAD choosing the steps (82 atoms): 5,313 s on 16 vCPUs (AMD EPYC).", "rev-vdW-DF2 relaxation of a slab in our DFT code (64 atoms): 29 s on 16 vCPUs (AMD EPYC).", "rev-vdW-DF2 single point on a slab in our DFT code, with a search for lower electronic states, 3 runs (64 to 82 atoms): 20 to 296 s each on 16 vCPUs (AMD EPYC).", "r²SCAN+rVV10 single point on a slab in our DFT code, with a search for lower electronic states, 2 runs (64 to 82 atoms): 166 to 323 s each on 16 vCPUs (AMD EPYC).", "optB88-vdW single point on a slab in our DFT code, with a search for lower electronic states, 2 runs (64 to 82 atoms): 41 to 142 s each on 16 vCPUs (AMD EPYC, Intel Xeon).", "RPBE single point on a slab in our DFT code, with a search for lower electronic states, 2 runs (64 to 82 atoms): 45 to 229 s each on 16 vCPUs (AMD EPYC, Intel Xeon).", "searches for saddles and their ends with a learned potential, and not DFT (82 atoms): 44 s on one shared H100.", "rev-vdW-DF2 relaxation of a held top in our DFT code, with the learned potential PET-MAD choosing the steps (82 atoms): 110 s on 16 vCPUs (AMD EPYC).", "rev-vdW-DF2 force constants of an adsorbate by finite differences in our DFT code, 3 runs (82 atoms): 662 to 2,013 s each on 16 vCPUs (AMD EPYC, Intel Xeon)."]}